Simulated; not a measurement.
{"formula": "Sc2TiCo3", "space_group": "Cmmm", "property": "electric field gradients and quadrupole couplings", "method": {"name": "r²SCAN", "program": "dft", "known_error": "In our tests on 74 crystals, none a known magnet or with a U, 83 quadrupole couplings lay typically 10% from the measured ones, but small ones can be far off, and in four salts with nearly degenerate d orbitals Fe's Mössbauer splittings were mostly 1.6 to 3 times too large."}, "notes": ["The gradients are for atoms at rest. Vzz is the tensor's principal value of largest size. A coupling is the size of eQVzz/h, for the isotope's tabulated quadrupole moment Q (Stone, IAEA, INDC(NDS)-0833, 2021). A site's number counts its element's sites in the structure's order.", "The gradients are those of the magnetic state, whose order, uneven filling of the orbitals or slight distortion can give a site a gradient or an asymmetry that the structure's symmetry forbids. Where it makes a site's atoms differ, the largest is given. An NQR line leaves out the hyperfine field of that order, which would split it.", "The remaining notes are on the crystal's structure and ground state.", "r²SCAN puts the magnetic metals Cr, Fe and Co too low in energy beside many of their compounds, so one that has been made can seem unstable, most of all where that element is among its competing phases.", "r²SCAN can give a metal moments that are too large, or that the real one lacks, and can choose the wrong order."], "caution": "Some of these results are doubtful; see the notes after them.", "structure": {"cell": {"a": 4.379, "b": 13.116, "c": 3.075}, "sites": [["Sc", "4i", 0, 0.3335, 0], ["Ti", "2a", 0, 0, 0], ["Co", "2c", 0.5, 0, 0.5], ["Co", "4j", 0, 0.1561, 0.5]], "relaxed_in": "r²SCAN", "starting_structure": "a calculated one from the Alexandria database"}, "values": {"sites": {"Sc": {"Vzz_1e21_V_per_m2": 0.55, "asymmetry": 0.79, "Vzz_axis": "along c", "isotope": "45Sc", "quadrupole_coupling_size_MHz": 2.91, "highest_NQR_line_MHz": 0.581}, "Ti": {"Vzz_1e21_V_per_m2": 0.99, "asymmetry": 0.43, "isotope": "49Ti", "quadrupole_coupling_size_MHz": 5.93, "highest_NQR_line_MHz": 1.25}, "Co1": {"Vzz_1e21_V_per_m2": 0.86, "asymmetry": 0.7, "isotope": "59Co", "quadrupole_coupling_size_MHz": 8.72, "highest_NQR_line_MHz": 1.77}, "Co2": {"Vzz_1e21_V_per_m2": 0.58, "asymmetry": 0.61, "isotope": "59Co", "quadrupole_coupling_size_MHz": 5.91, "highest_NQR_line_MHz": 1.22}}}, "ground_state": {"method": "r²SCAN", "program": "dft", "energy_above_hull_meV_per_atom": 7, "magnetic_order": "ferrimagnetic"}, "notes_on_the_results": {"notes": ["At Sc, a coarser mesh of k-points changes the gradient by 7%.", "At Ti, Co1 and Co2, a coarser mesh of k-points may change the gradient by up to a quarter, or by 0.04 × 10²¹ V/m² where it is small."]}, "run_times": {"this_property": ["r²SCAN single point with electric field gradients, 2 runs (6 atoms, spin-polarised): 59 s (2,112 k-points) and 91 s (4,500 k-points) on 16 vCPUs (AMD EPYC)."]}}